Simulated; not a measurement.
{"formula": "CdSiP2", "space_group": "I-42d", "property": "point defect", "of": {"defect": "As on Si's site"}, "method": {"name": "r²SCAN supercell at one k-point, searched from several starting structures in PBEsol, corrected for its size, and set against HSE06's band edges, with the energies of the states that are stable or nearly so from a larger supercell of 96 atoms", "program": "VASP 6.6.1, with our DFT code for the band edges and the permittivity, and pydefect 0.10.1 for the correction", "known_error": "Twenty donors' levels were 0.15 eV from measured ones on average, but the seven deeper than 0.1 eV were 0.4 off and the worst 1.4; formation energies were 0.5 eV off for Schottky and Frenkel pairs, nearly all in halides, and a like calculation of neutral oxygen vacancies was 0.8 eV off; those tests had no larger supercell."}, "notes": ["Charges from +1 to −1 were calculated, in a supercell of 48 atoms whose images lie 10.4 Å apart. There, at one mean-value k-point, away from Γ, VASP relaxed nine defect structures with PBEsol, and then, with r²SCAN, the best at each charge that the defect held. A relaxation stops, often at its first step in the second functional, once it is predicted to gain under 4 meV more in the first or 8 meV in the second, and that gain is counted. One that runs out of steps may have up to 50 meV left. The size correction (after Kumagai and Oba) uses a static permittivity of 11.8 to 12.3 by axis.", "Only the nearest neighbours are listed, so longer bonds may be left out.", "The remaining notes are on the crystal's structure and ground state.", "The gap in r²SCAN is typically 20 to 30% too narrow, by our tests."], "structure": {"cell": {"a": 5.694, "c": 10.482}, "sites": [["Cd", "4a", 0, 0, 0], ["Si", "4b", 0, 0, 0.5], ["P", "8d", 0.2962, 0.25, 0.125]], "relaxed_in": "r²SCAN", "starting_structure": "a calculated one from the Open Quantum Materials Database"}, "values": {"host_band_gap_eV": 2.01, "stable_charges": [1, 0, -1], "transition_levels": [{"charges": "+1/0", "above_valence_band_eV": 1.46, "below_conduction_band_eV": 0.56}, {"charges": "0/-1", "above_valence_band_eV": 1.86, "below_conduction_band_eV": 0.16}], "formation_energy_with_fermi_level_at_valence_band_top_eV": {"+1": 0.1, "0": 1.56, "-1": 3.41}, "formation_energy_with_fermi_level_in_mid_gap_eV": 1.11, "growth_for_these_energies": {"favours_the_defect": "most", "chemical_potentials_from_elements_at_0_K_eV": {"As": 0.0, "Si": -0.55}, "in_equilibrium_with": ["elemental As", "solid CdP₂ from the Materials Project"]}, "unpaired_electrons": {"+1": 0, "0": 1, "-1": 0}, "capture_of_a_carrier": {"charge_before": 0, "captures": "hole", "zero_phonon_line_eV": 1.46, "relaxation_energy_eV": 0.2, "mean_phonon_energy_meV": 39, "huang_rhys_factor": 5.2, "classical_barrier_to_nonradiative_capture_eV": 1.92, "emission_peak_if_radiative_eV": 1.25, "emission_width_at_300_K_eV": 0.26}}, "ground_state": {"method": "r²SCAN", "program": "our DFT code", "energy_above_hull_meV_per_atom": 0, "magnetic_order": "none"}, "notes_on_the_results": {"notes": ["Aligned by the mean electrostatic potential, HSE06's valence-band top lies 0.30 eV below r²SCAN's, and its conduction-band bottom 0.10 eV above r²SCAN's, whose gap is 1.61 eV with the supercell's settings. Unless it is said below, a deep level stays put while those edges move, so its depth changes by that edge's shift.", "With r²SCAN, VASP also relaxed the states that are stable or nearly so in a larger supercell, of 96 atoms whose images lie 13.2 Å apart, and corrected them likewise. That changed their energies by 0.00 eV at +1, −0.02 eV at 0 and +0.04 eV at −1. The results include those changes, while the structures, the relaxation that follows a capture and any other state's energy are the first cell's. Counting from the valence-band top, the first cell alone gave (+1/0) at 1.48 eV; (0/−1) at 1.80 eV.", "At a charge of +1, it has 4 P at 2.33 Å, where Si had 4 P at 2.26 Å. At a charge of 0, with one unpaired electron and 79% of the atoms' spin on four P and one As, it has 4 P at 2.40 Å, where Si had 4 P at 2.26 Å. At a charge of −1, it has 4 P at 2.38 to 2.50 Å, where Si had 4 P at 2.26 Å.", "At a charge of 0 the defect can capture a hole from the valence-band top, which frees 1.46 eV. The atoms then move, by 1.7 amu^½ Å in mass-weighted distance, and give 0.20 eV to phonons, so the emission peaks at 1.25 eV. Of that relaxation, 0.04 eV is the correction for the cell's size, mostly for the ions' polarisation beyond it. The motion and its forces are only those within the cell. By the forces that set off that motion, the phonons' mean energy is 39 meV, and so the Huang–Rhys factor is 5.2. That makes the band 0.21 eV wide at half its height in the cold, and 0.26 eV at 300 K. The two states' parabolas cross 1.9 eV up, which is the classical barrier to capture without light. Any error in HSE06's gap passes into these energies. Stiff modes rule the phonons' mean energy, so the Huang–Rhys factor is a lower bound. In our tests in GaN, this method's emission peaks were 0.15 to 0.9 eV too low."]}, "run_times": {"this_property": ["Our DFT code, r²SCAN single point (8 atoms, 75 k-points): 7 s on 4 vCPUs (AMD EPYC).", "Our DFT code, HSE06 single point with band energies (8 atoms, 75 k-points, bands at 3 k-points): 36 s on 16 vCPUs (AMD EPYC).", "Our DFT code, r²SCAN single point with band energies (8 atoms, 5×5×5 k-mesh, bands at 4 k-points): 8 s on 4 vCPUs (AMD EPYC).", "Our DFT code, r²SCAN DFPT Γ-point phonons, permittivity and Born charges with their ground state (8 atoms, 5×5×5 k-mesh, further k-points of its own for the field's response): 20 s on 16 vCPUs (AMD EPYC).", "pydefect, finite-size charge corrections, 12 runs: 2 to 3 s each on 4 vCPUs (Intel Xeon), summing to 26 s.", "Its runs, timed or not, include those on the perfect crystal, and any on an element, but not those behind its hull of competing phases."]}}